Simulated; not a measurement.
{"formula": "Na5NpO6", "space_group": "C2/m", "property": "electronic permittivity and Born charges", "method": {"name": "HSE06 perturbation theory, with the ions held, on the structure from r²SCAN", "program": "dft", "known_error": "In our tests of HSE06 on 19 crystals without moments, the electronic permittivity was typically 2% from the measured one, and at worst 35% too low, but no tested crystal had Pa or a heavier actinide."}, "notes": ["The indices and the reflectance, at normal incidence, hold well below the gap and above the vibrations, and the polarisability is by Clausius and Mossotti's relation. A single permittivity is a mean over directions, and the single index and the reflectance follow from the mean electronic permittivity. The principal indices are listed lowest first, and the birefringence is their spread.", "Tensors have x along a and y in the plane of a and b, and a Born tensor is that of the atom at its site's listed position, with a row for each direction of the field. An element's sites are numbered in the structure's order.", "The structure's stability wasn't tested in HSE06.", "The values leave out spin–orbit coupling.", "The remaining notes are on the crystal's structure and ground state.", "Where empty 5f levels set the gap, that in r²SCAN can be far narrower than a hybrid functional's, and we haven't tested it against measurement.", "With spin–orbit coupling a gap in r²SCAN is usually too narrow, so it needn't be nearer the real one than the gap without."], "caution": "Some of these results are doubtful; see the notes after them.", "structure": {"cell": {"a": 5.783, "b": 9.939, "c": 5.712, "beta": 110.32}, "sites": [["Na", "2a", 0, 0, 0], ["Na", "4g", 0, 0.3238, 0], ["Na", "4h", 0, 0.1667, 0.5], ["Np", "2d", 0, 0.5, 0.5], ["O", "4i", 0.2887, 0, 0.712], ["O", "8j", 0.2187, 0.3552, 0.7238]], "relaxed_in": "r²SCAN", "starting_structure": "a measured one from the Crystallography Open Database"}, "values": {"electronic_permittivity": 3.03, "refractive_index": 1.74, "principal_refractive_indices": [1.727, 1.746, 1.751], "birefringence": 0.024, "reflectance_below_the_gap": 0.073, "electronic_polarisability_Å3_per_formula_unit": 14.8, "electronic_permittivity_tensor": [[3.05, 0, 0.01], [0, 3.07, 0], [0.01, 0, 2.99]], "born_charges_e": [{"site": "Na1", "mean": 1.14, "tensor": [[1.36, 0, 0.09], [0, 0.62, 0], [0.07, 0, 1.44]]}, {"site": "Na2", "mean": 1.17, "tensor": [[0.84, 0, -0.04], [0, 1.22, 0], [-0.02, 0, 1.46]]}, {"site": "Na3", "mean": 1.0, "tensor": [[1.23, 0, 0.02], [0, 1.22, 0], [-0.01, 0, 0.56]]}, {"site": "Np", "mean": 4.66, "tensor": [[4.81, 0, -0.1], [0, 4.75, 0], [-0.02, 0, 4.43]]}, {"site": "O1", "mean": -1.63, "tensor": [[-2.43, 0, 1.03], [0, -0.89, 0], [0.96, 0, -1.57]]}, {"site": "O2", "mean": -1.72, "tensor": [[-1.36, 0.67, -0.5], [0.61, -2.11, 0.9], [-0.48, 0.82, -1.7]]}]}, "ground_state": {"method": "r²SCAN", "program": "dft", "energy_above_hull_meV_per_atom": 0, "magnetic_order": "none"}, "notes_on_the_results": {"notes": ["Where the gap without exact exchange is narrow or closed, as it is here, HSE06's electronic permittivity can be far off."]}, "run_times": {"this_property": ["HSE06 single point (12 atoms, 60 k-points): 67 s on 16 vCPUs (Intel Xeon).", "HSE06 DFPT permittivity and Born charges with their ground state (12 atoms, 60 k-points): 8.2 min on 16 vCPUs (Intel Xeon).", "Together these used 2.5 vCPU-hours."]}}